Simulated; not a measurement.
{"material": "amorphous Zn₄₈Mg₃₀In₁₂Ga₁₀ oxide", "nominal_atomic_percent": {"Ga": 4.74, "In": 5.69, "Mg": 14.22, "O": 52.61, "Zn": 22.75}, "how_its_cells_were_made": "The learned potential PET-MAD-S 1.6 cooled 6 melts of about 98 atoms (starting temperature 2500 to 2900 K) at 54 to 520 K/ps, with its pressure corrected to DFT's, to 45% of their starting temperature, and then to 300 K in a few ps. VASP, in r²SCAN+rVV10 without spin, then relaxed each glass's atoms and volume at 0 K. Springs kept the hot anions from pairing. So fast a quench leaves more disorder than a real glass has, and the composition may really crystallise or unmix.", "cell": "Number 2 of 6. One cell's values scatter about the glass's.", "atoms_in_the_cell": {"Ga": 4, "In": 6, "Mg": 14, "O": 52, "Zn": 23}, "structure": {"method": "A learned potential's quench, last relaxed in r²SCAN+rVV10 by our DFT code.", "cubic_cell_side_angstrom": 10.59, "positions_angstrom": {"Ga": [[1.15, 8.38, 1.89], [9.03, 1.03, 5.79], [9.98, 8.44, 8.69], [8.75, 8.31, 2.2]], "In": [[4.88, 4.74, 9.63], [5.72, 9.02, 4.22], [2.15, 3.57, 3.62], [3.24, 6.84, 4.78], [7.3, 2.5, 0.71], [4.9, 4.78, 2.72]], "Mg": [[2.98, 6.38, 8.06], [7.75, 9.18, 6.78], [6.13, 9.9, 1.23], [4.26, 7.37, 0.74], [5.72, 6.49, 6.99], [9.98, 3.29, 1.65], [2.71, 1.19, 5.5], [1.85, 2.48, 0.15], [2.42, 9.89, 10.08], [5.79, 0.96, 6.15], [7.83, 0.42, 8.99], [0.56, 9.15, 5.1], [3.49, 9.45, 6.78], [4.81, 1.55, 3.4]], "O": [[8.68, 2.79, 5.46], [5.47, 2.77, 1.96], [5.51, 8.63, 10.5], [6.69, 7.84, 5.72], [2.69, 8.6, 0.93], [0.71, 6.61, 1.76], [9.99, 8.44, 6.79], [9.29, 4.05, 8.28], [3.91, 2.22, 6.73], [6.57, 6.19, 8.8], [8.21, 7.22, 0.82], [1.46, 2.94, 5.58], [9.07, 7.34, 3.67], [2.97, 0.78, 0.63], [2.99, 4.36, 1.93], [7.52, 0.05, 5.26], [8.93, 1.49, 10.22], [1.22, 7.16, 4.82], [3.26, 6.24, 9.97], [4.58, 7.38, 3.31], [2.8, 1.57, 3.57], [5.82, 2.43, 4.8], [4.47, 10.33, 5.36], [3.51, 10.3, 8.55], [6.64, 5.03, 6.08], [1.75, 10.24, 6.27], [3.6, 3.05, 9.87], [8.58, 4.46, 0.7], [10.09, 0.28, 4.43], [6.25, 0.74, 10.53], [3.84, 7.53, 6.7], [9.46, 5.45, 5.58], [1.44, 5.44, 7.35], [10.29, 6.75, 9.3], [1.64, 9.48, 3.32], [10.14, 9.3, 1.51], [6.44, 10.55, 7.7], [4.99, 10.35, 2.68], [0.52, 1.69, 1.49], [0.54, 9.72, 9.44], [8.34, 2.17, 2.53], [3.73, 4.76, 4.61], [7.42, 9.47, 2.62], [4.25, 4.94, 7.54], [8.24, 9.01, 8.88], [5.45, 5.74, 0.93], [6.94, 5.04, 3.36], [0.67, 4.19, 0.05], [1.27, 1.86, 8.83], [9.39, 0.78, 7.55], [6.51, 3.42, 9.6], [0.16, 4.17, 3.27]], "Zn": [[3.3, 1.73, 8.47], [4.57, 1.84, 0.45], [10.26, 0.29, 0.36], [9.87, 6.07, 0.47], [10.55, 6.1, 3.62], [8.33, 0.42, 3.37], [0.38, 4.93, 8.85], [2.62, 3.9, 6.83], [0.11, 6.62, 6.46], [2.04, 5.46, 0.67], [7.1, 7.71, 9.82], [3.16, 10.22, 2.23], [7.31, 5.67, 1.58], [5.31, 10.05, 9.15], [7.39, 3.21, 3.95], [0.77, 0.25, 7.78], [10.35, 3.74, 5.2], [7.7, 6.32, 4.78], [8.23, 4.31, 6.73], [0.88, 0.75, 3.1], [5.1, 3.83, 5.99], [9.97, 2.35, 8.8], [7.85, 4.8, 9.37]]}}, "density": {"method": "The volume that VASP's r²SCAN+rVV10 gave after the learned potential's quench.", "known_error": "It was 4% from the measured density (root mean square) in 45 oxide glasses and dense films.", "g_per_cm3": 5.1}, "thermal_conductivity": {"method": "Calculated by the harmonic theory of Allen and Feldman, in r²SCAN+rVV10 without spin, by our plane-wave PAW DFT code. That relaxed the cell's atoms again at its volume, to 0.003 eV/Å, and found its force constants by perturbation theory, at 500 eV and Γ. They were interpolated to 4×4×4 wavevectors, with the long-ranged forces of the Born charges. A mode's diffusivity sums its couplings to the others by the heat flux, and we gave that sum's delta function a Gaussian's standard deviation of 1.1 meV, which is four spacings of the lower half of the modes. The modes have Bose–Einstein statistics, and the structure is frozen at every temperature. Anharmonicity, the long free paths of sound waves, any electrons' heat and a film's interfaces are left out.", "known_error": "It usually reads low, and it failed its check on films. For about 55 bulk oxide glasses at room temperature, it gave a median 0.8 of the measured value, and 0.65 to 1.1 for eight in ten. About a quarter of those were measured as diffusivities, which we multiplied by our own heat capacities. For 19 oxide and nitride films the median was 0.8 too, but that range was 0.5 to 1.6, and it predicted the changes between one laboratory's films no better than assuming none. In–Zn and In–Ga–Zn oxides read 0.45 to 0.75, and no oxide of Hf or Zr could be checked. Other temperatures are nearly unchecked, and the cold values can be much lower still, as Si₃N₄'s was at 100 K.", "at_300_k_w_per_m_k": 0.85, "along_x_y_and_z_at_300_k_w_per_m_k": [0.887, 0.87, 0.794], "by_temperature_w_per_m_k": {"100 K": 0.468, "150 K": 0.622, "200 K": 0.728, "250 K": 0.801, "300 K": 0.85, "400 K": 0.91, "500 K": 0.942, "600 K": 0.961}}, "dielectric_response": {"method": "Perturbation theory in r²SCAN+rVV10 by our DFT code, on a shifted 2×2×2 mesh, with the ions' part from the harmonic modes at Γ. One soft mode can dominate that part in a cell.", "known_error": "These weren't themselves checked against measurements. In 356 oxide cells both constants were a median 2% above those of a method in VASP, whose static constant erred by about 25% against measured oxides. That one was 1.6 to 1.8 times too high for five of nine films with much La or Zr, and only 0.4 to 0.6 of the four highest measured constants, those of Nb₂O₅, SrTa₂O₆, LaLuO₃ and a bismuth borate.", "electronic_dielectric_constant": 3.83, "static_dielectric_constant": 11.6, "mean_born_charges_e": {"Ga": 2.71, "In": 3.07, "Mg": 2.01, "O": -2.01, "Zn": 2.05}}, "notes_on_the_results": {"remarks": ["1 of the 6 melts showed Bragg peaks at first, and ended amorphous only when cooled again, faster."]}, "run_times": ["r²SCAN+rVV10 relaxation, perturbation theory with a field and Allen–Feldman sums in our DFT code (99 atoms): 571 s on 16 vCPUs (AMD EPYC)."]}